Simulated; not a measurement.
{"series": "Core levels after adsorption of ZrCl4 on Ru(0001)", "what_changes": "how the surface is ended", "about": "These values are gathered from the members' own records, and the series may have further members that aren't given here. A pair of members is compared in the methods that have both. The methods disagree on it if two put it in opposite orders, each by more than any stated margin, and it's otherwise too close to tell if one is within that margin. Signs are counted likewise. A percentage is null where the mean size is within the margin. Agreement between methods doesn't show that they're right.", "quantities": [{"quantity": "Zr 3d5/2 binding energy from the Fermi level, in eV", "methods_and_checks": ["Plane-wave PAW DFT in VASP 6.6.1, as the difference of total energies with and without a core hole, corrected on a surface for the hole's periodic images. Each functional takes the same structure, which r²SCAN+rVV10 in our DFT code relaxed, mostly from a learned potential's proposal. Each element's binding energies are tied to one measured line, so the functionals' agreement on their size shows little, and it's their changes between members that test them. The runs have a frozen core, and on our test molecules r²SCAN's 2p shifts of Al, Si, P and S were on average 6 to 7% larger than all-electron PySCF's, by up to 0.6 eV, and some metals' were off by as large a share or more. A small shift whose initial- and final-state parts nearly cancel can be off by a larger one. A member with unlike atoms of an element gives the sort that its note names. Unless the quantity names an element, that atom can be of another element from one member to the next, as the one that binds comes first. Outside metals each face has its own zero, its vacuum level, so a change of binding energy between faces includes that of their potentials, and spectra wouldn't show it as it stands. Members can differ in their site and coverage, and their own records have the known errors."], "members": [{"member": "bare Ru(0001)", "note": "3d5/2 of Zr in ZrCl4, bonded to 4 Cl, and to Ru of the surface; its sort is unchecked against measurements", "r²SCAN": 180.12, "RPBE": 180.0, "PBEsol": 179.94}, {"member": "Ru(0001), with a quarter layer of O in hcp hollows (2×2)", "note": "3d5/2 of Zr in ZrCl4, bonded to 4 Cl, and to O and Ru of the surface; its sort is unchecked against measurements", "r²SCAN": 180.94, "RPBE": 180.74, "PBEsol": 180.64}], "agreement": {"margin": 0.1, "all methods": {"on_each_member's_sign": {"agree": 2, "disagree": 0}, "on_each_pair's_order": {"agree": 1, "disagree": 0}}, "RPBE against r²SCAN": {"on_each_member's_sign": {"agree": 2, "disagree": 0}, "on_each_pair's_order": {"agree": 1, "disagree": 0}, "mean_difference": -0.16, "mean_absolute_difference_as_percent_of_the_mean_size": 0.1, "mean_absolute_difference_in_changes_between_members_as_percent_of_their_mean_size": 9.8}, "PBEsol against r²SCAN": {"on_each_member's_sign": {"agree": 2, "disagree": 0}, "on_each_pair's_order": {"agree": 1, "disagree": 0}, "mean_difference": -0.24, "mean_absolute_difference_as_percent_of_the_mean_size": 0.1, "mean_absolute_difference_in_changes_between_members_as_percent_of_their_mean_size": 14.6}}}, {"quantity": "shift from free ZrCl4's Zr bonded to 4 Cl, in eV", "methods_and_checks": ["Plane-wave PAW DFT in VASP 6.6.1, as the difference of total energies with and without a core hole, corrected on a surface for the hole's periodic images. Each functional takes the same structure, which r²SCAN+rVV10 in our DFT code relaxed, mostly from a learned potential's proposal. Each element's binding energies are tied to one measured line, so the functionals' agreement on their size shows little, and it's their changes between members that test them. The runs have a frozen core, and on our test molecules r²SCAN's 2p shifts of Al, Si, P and S were on average 6 to 7% larger than all-electron PySCF's, by up to 0.6 eV, and some metals' were off by as large a share or more. A small shift whose initial- and final-state parts nearly cancel can be off by a larger one. A member with unlike atoms of an element gives the sort that its note names. Unless the quantity names an element, that atom can be of another element from one member to the next, as the one that binds comes first. Outside metals each face has its own zero, its vacuum level, so a change of binding energy between faces includes that of their potentials, and spectra wouldn't show it as it stands. Members can differ in their site and coverage, and their own records have the known errors."], "members": [{"member": "bare Ru(0001)", "note": "3d5/2 of Zr in ZrCl4, bonded to 4 Cl, and to Ru of the surface; counted from free ZrCl4's Zr bonded to 4 Cl; its sort is unchecked against measurements", "r²SCAN": -4.18, "RPBE": -4.13, "PBEsol": -3.84}, {"member": "Ru(0001), with a quarter layer of O in hcp hollows (2×2)", "note": "3d5/2 of Zr in ZrCl4, bonded to 4 Cl, and to O and Ru of the surface; counted from free ZrCl4's Zr bonded to 4 Cl; its sort is unchecked against measurements", "r²SCAN": -3.2, "RPBE": -3.24, "PBEsol": -3.01}], "agreement": {"margin": 0.1, "all methods": {"on_each_member's_sign": {"agree": 2, "disagree": 0}, "on_each_pair's_order": {"agree": 1, "disagree": 0}}, "RPBE against r²SCAN": {"on_each_member's_sign": {"agree": 2, "disagree": 0}, "on_each_pair's_order": {"agree": 1, "disagree": 0}, "mean_difference": 0.005, "mean_absolute_difference_as_percent_of_the_mean_size": 1.2, "mean_absolute_difference_in_changes_between_members_as_percent_of_their_mean_size": 9.2}, "PBEsol against r²SCAN": {"on_each_member's_sign": {"agree": 2, "disagree": 0}, "on_each_pair's_order": {"agree": 1, "disagree": 0}, "mean_difference": 0.265, "mean_absolute_difference_as_percent_of_the_mean_size": 7.2, "mean_absolute_difference_in_changes_between_members_as_percent_of_their_mean_size": 15.3}}}, {"quantity": "Cl 2p3/2 binding energy from the Fermi level, in eV", "methods_and_checks": ["Plane-wave PAW DFT in VASP 6.6.1, as the difference of total energies with and without a core hole, corrected on a surface for the hole's periodic images. Each functional takes the same structure, which r²SCAN+rVV10 in our DFT code relaxed, mostly from a learned potential's proposal. Each element's binding energies are tied to one measured line, so the functionals' agreement on their size shows little, and it's their changes between members that test them. The runs have a frozen core, and on our test molecules r²SCAN's 2p shifts of Al, Si, P and S were on average 6 to 7% larger than all-electron PySCF's, by up to 0.6 eV, and some metals' were off by as large a share or more. A small shift whose initial- and final-state parts nearly cancel can be off by a larger one. A member with unlike atoms of an element gives the sort that its note names. Unless the quantity names an element, that atom can be of another element from one member to the next, as the one that binds comes first. Outside metals each face has its own zero, its vacuum level, so a change of binding energy between faces includes that of their potentials, and spectra wouldn't show it as it stands. Members can differ in their site and coverage, and their own records have the known errors."], "members": [{"member": "bare Ru(0001)", "note": "2p3/2 of Cl in ZrCl4, bonded to Zr, and to 2 Ru of the surface; its sort is unchecked against measurements", "r²SCAN": 199.03, "RPBE": 199.04, "PBEsol": 199.08}, {"member": "Ru(0001), with a quarter layer of O in hcp hollows (2×2)", "note": "2p3/2 of Cl in ZrCl4, bonded to Zr, and to 2 Ru of the surface; its sort is unchecked against measurements", "r²SCAN": 198.83, "RPBE": 198.84, "PBEsol": 198.87}], "agreement": {"margin": 0.1, "all methods": {"on_each_member's_sign": {"agree": 2, "disagree": 0}, "on_each_pair's_order": {"agree": 1, "disagree": 0}}, "RPBE against r²SCAN": {"on_each_member's_sign": {"agree": 2, "disagree": 0}, "on_each_pair's_order": {"agree": 1, "disagree": 0}, "mean_difference": 0.01, "mean_absolute_difference_as_percent_of_the_mean_size": 0.0, "mean_absolute_difference_in_changes_between_members_as_percent_of_their_mean_size": 0.0}, "PBEsol against r²SCAN": {"on_each_member's_sign": {"agree": 2, "disagree": 0}, "on_each_pair's_order": {"agree": 1, "disagree": 0}, "mean_difference": 0.045, "mean_absolute_difference_as_percent_of_the_mean_size": 0.0, "mean_absolute_difference_in_changes_between_members_as_percent_of_their_mean_size": 5.0}}}, {"quantity": "shift from free ZrCl4's Cl bonded to Zr, in eV", "methods_and_checks": ["Plane-wave PAW DFT in VASP 6.6.1, as the difference of total energies with and without a core hole, corrected on a surface for the hole's periodic images. Each functional takes the same structure, which r²SCAN+rVV10 in our DFT code relaxed, mostly from a learned potential's proposal. Each element's binding energies are tied to one measured line, so the functionals' agreement on their size shows little, and it's their changes between members that test them. The runs have a frozen core, and on our test molecules r²SCAN's 2p shifts of Al, Si, P and S were on average 6 to 7% larger than all-electron PySCF's, by up to 0.6 eV, and some metals' were off by as large a share or more. A small shift whose initial- and final-state parts nearly cancel can be off by a larger one. A member with unlike atoms of an element gives the sort that its note names. Unless the quantity names an element, that atom can be of another element from one member to the next, as the one that binds comes first. Outside metals each face has its own zero, its vacuum level, so a change of binding energy between faces includes that of their potentials, and spectra wouldn't show it as it stands. Members can differ in their site and coverage, and their own records have the known errors."], "members": [{"member": "bare Ru(0001)", "note": "2p3/2 of Cl in ZrCl4, bonded to Zr, and to 2 Ru of the surface; counted from free ZrCl4's Cl bonded to Zr; its sort is unchecked against measurements", "r²SCAN": -1.92, "RPBE": -1.99, "PBEsol": -1.76}, {"member": "Ru(0001), with a quarter layer of O in hcp hollows (2×2)", "note": "2p3/2 of Cl in ZrCl4, bonded to Zr, and to 2 Ru of the surface; counted from free ZrCl4's Cl bonded to Zr; its sort is unchecked against measurements", "r²SCAN": -1.96, "RPBE": -2.04, "PBEsol": -1.84}], "agreement": {"margin": 0.1, "all methods": {"on_each_member's_sign": {"agree": 2, "disagree": 0}, "on_each_pair's_order": {"agree": 0, "disagree": 0, "too_close_to_tell": 1}}, "RPBE against r²SCAN": {"on_each_member's_sign": {"agree": 2, "disagree": 0}, "on_each_pair's_order": {"agree": 0, "disagree": 0, "too_close_to_tell": 1}, "mean_difference": -0.075, "mean_absolute_difference_as_percent_of_the_mean_size": 3.9, "mean_absolute_difference_in_changes_between_members_as_percent_of_their_mean_size": null}, "PBEsol against r²SCAN": {"on_each_member's_sign": {"agree": 2, "disagree": 0}, "on_each_pair's_order": {"agree": 0, "disagree": 0, "too_close_to_tell": 1}, "mean_difference": 0.14, "mean_absolute_difference_as_percent_of_the_mean_size": 7.2, "mean_absolute_difference_in_changes_between_members_as_percent_of_their_mean_size": null}}}, {"quantity": "shift from the substrate's own line, of a surface atom that the species has changed, in eV", "methods_and_checks": ["Plane-wave PAW DFT in VASP 6.6.1, as the difference of total energies with and without a core hole, corrected on a surface for the hole's periodic images. Each functional takes the same structure, which r²SCAN+rVV10 in our DFT code relaxed, mostly from a learned potential's proposal. Each element's binding energies are tied to one measured line, so the functionals' agreement on their size shows little, and it's their changes between members that test them. The runs have a frozen core, and on our test molecules r²SCAN's 2p shifts of Al, Si, P and S were on average 6 to 7% larger than all-electron PySCF's, by up to 0.6 eV, and some metals' were off by as large a share or more. A small shift whose initial- and final-state parts nearly cancel can be off by a larger one. A member with unlike atoms of an element gives the sort that its note names. Unless the quantity names an element, that atom can be of another element from one member to the next, as the one that binds comes first. Outside metals each face has its own zero, its vacuum level, so a change of binding energy between faces includes that of their potentials, and spectra wouldn't show it as it stands. Members can differ in their site and coverage, and their own records have the known errors."], "members": [{"member": "bare Ru(0001)", "note": "3d5/2 of surface Ru bonded to 9 Ru, and to Zr of the species; its sort is unchecked against measurements", "r²SCAN": -0.49, "RPBE": -0.46, "PBEsol": -0.48}, {"member": "Ru(0001), with a quarter layer of O in hcp hollows (2×2)", "note": "3d5/2 of surface Ru bonded to 9 Ru, and to Cl of the species; its sort is unchecked against measurements", "r²SCAN": -0.31, "RPBE": -0.28, "PBEsol": -0.25}], "agreement": {"margin": 0.1, "all methods": {"on_each_member's_sign": {"agree": 2, "disagree": 0}, "on_each_pair's_order": {"agree": 1, "disagree": 0}}, "RPBE against r²SCAN": {"on_each_member's_sign": {"agree": 2, "disagree": 0}, "on_each_pair's_order": {"agree": 1, "disagree": 0}, "mean_difference": 0.03, "mean_absolute_difference_as_percent_of_the_mean_size": 7.5, "mean_absolute_difference_in_changes_between_members_as_percent_of_their_mean_size": 0.0}, "PBEsol against r²SCAN": {"on_each_member's_sign": {"agree": 2, "disagree": 0}, "on_each_pair's_order": {"agree": 1, "disagree": 0}, "mean_difference": 0.035, "mean_absolute_difference_as_percent_of_the_mean_size": 8.8, "mean_absolute_difference_in_changes_between_members_as_percent_of_their_mean_size": 27.8}}}]}